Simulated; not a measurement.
{"formula": "BaI2", "space_group": "P-62m", "property": "relaxed structure and formation energy", "method": {"name": "r²SCAN+rVV10", "program": "our DFT code", "known_error": "On compounds with a large volume per atom in our tests, it missed measured formation enthalpies by 0.06 eV per atom and volumes by 1.7% on average. Its competing phases and elements may have used any of our builds. Put on one zero, their energies agreed within 0.13 meV per atom in nine of ten, but about one magnetic run in fifty ended in another state."}, "notes": ["A learned potential took the relaxation's first steps, and DFT finished it. No distortion of lower symmetry was looked for, except any that an order of spins or orbitals brings, so the crystal may be unstable against one.", "The values with spin–orbit coupling rest on a further run, with no atom moved. All the others leave it out. In our tests on six compounds, our DFT code and VASP differed by 0.01 eV per atom on average in the coupling's effect on the formation energy.", "The hull is built from a list of measured and predicted phases of these elements, in the same method. Most of those were relaxed by a learned potential and then loosely by DFT, which in a few left the potential's cell as it was.", "A label such as Ba1 counts that element's sites, in the structure's order.", "The formation energy is relative to bcc Ba and solid I₂.", "The gap of a halide in r²SCAN+rVV10 is typically 25 to 35% too narrow, by our tests.", "With spin–orbit coupling a gap in r²SCAN+rVV10 is usually too narrow, so it needn't be nearer the real one than the gap without."], "structure": {"cell": {"a": 9.151, "c": 5.142}, "sites": [["Ba", "1a", 0, 0, 0], ["Ba", "2d", "1/3", "2/3", 0.5], ["I", "3f", 0.4072, 0, 0], ["I", "3g", 0.7431, 0, 0.5]], "relaxed_in": "r²SCAN+rVV10", "before_relaxation": {"source": "a calculated one from the Materials Project", "space_group": "P-62m", "cell": {"a": 9.248, "c": 5.244}, "sites": [["Ba", "1a", 0, 0, 0], ["Ba", "2d", "1/3", "2/3", 0.5], ["I", "3f", 0.4069, 0, 0], ["I", "3g", 0.7428, 0, 0.5]]}}, "values": {"formation_energy_eV_per_atom": -2.096, "energy_above_hull_meV_per_atom": 0, "cohesive_energy_eV_per_atom": 3.81, "band_gap_eV": 3.35, "gap_is_direct": true, "least_direct_gap_eV": 3.35, "density_g_per_cm3": 5.22, "volume_Å3_per_atom": 41.44, "magnetic_order": "none", "formation_energy_with_spin_orbit_eV_per_atom": -2.078, "band_gap_with_spin_orbit_eV": 3.0, "least_direct_gap_with_spin_orbit_eV": 3.0, "dimensions_of_bonding": 3, "is_polar": false, "nearest_neighbours_Å": {"Ba–I": 3.45}, "neighbours": {"Ba1": "9 I (6 at 3.48 and 3 at 3.73 Å) [BaI₉ tricapped trigonal prism]", "Ba2": "9 I (3 at 3.45 and 6 at 3.78 Å) [BaI₉ tricapped trigonal prism]", "I1": "5 Ba (1 at 3.73 and 4 at 3.78 Å)", "I2": "4 Ba (2 at 3.45 and 2 at 3.48 Å)"}, "lowest_mixture_of_other_formulas": [{"formula": "Ba3I5", "space_group": "Pnma", "share_of_atoms": 0.667, "formation_energy_eV_per_atom": -1.94, "structure_is_by_analogy": true}, {"formula": "BaI3", "space_group": "P-1", "share_of_atoms": 0.333, "formation_energy_eV_per_atom": -1.498, "structure_is_from": "Alexandria"}], "energy_above_that_mixture_meV_per_atom": -303}, "measured": ["Measured on BaI2 (Pnma): cohesive energy 237 kcal/mol, or 3.426 eV per atom.", "Measured on BaI2 (Pnma): cohesive energy 3.55 eV per atom (heats of formation).", "Measured on BaI2 (C23, Pnma): density 5.15 g/cm³.", "Measured on BaI2 (orthorhombic, Pnma): density 5.15 g/cm³ (298 K).", "Measured on BaI2 (PbCl2 type, Pnma): formation enthalpy -144 kcal/mol (298 K).", "Measured on BaI2 (Pnma): formation enthalpy -602 kJ/mol, or -2.08 eV/atom (298 K).", "Measured on BaI2 (PbCl2 type, Pnma): formation enthalpy -144 kcal/mol, or -2.081 eV/atom (298 K).", "Measured on BaI2 (Pnma): volume 42.18 Å³/atom (diffraction)."], "notes_on_the_results": {"notes": ["Through its 9 I, Ba1 shares faces with 2 Ba, and edges with 12 Ba. Through its 9 I, Ba2 shares faces with 5 Ba, edges with 6 Ba, and corners with 6 Ba.", "Another structure of this formula, a measured one (COD 1527184) in space group Pnma, is level with the crystal, and its volume is about 2% larger.", "The relaxed crystal is itself among the listed phases, one from the Materials Project, and the Materials Project or the COD lists a sample in its space group.", "No moments survive from a start with parallel spins.", "The band gap is direct, at Γ."]}, "run_times": {"relaxation_and_ground_state": ["Our DFT code, r²SCAN+rVV10 single point, 2 runs (9 atoms): 11 s (36 k-points) and 22 s (45 k-points, spin-polarised) on 4 vCPUs (AMD EPYC).", "Our DFT code, r²SCAN+rVV10 relaxation (9 atoms, 45 k-points, 5 steps): 15 s on 4 vCPUs (AMD EPYC).", "Our DFT code, r²SCAN+rVV10 relaxation (9 atoms, 128 k-points, 2 steps): 8 s on 16 vCPUs (AMD EPYC).", "Our DFT code, r²SCAN+rVV10 single point with band energies (9 atoms, 45 k-points, bands at 45 k-points): 10 s on 16 vCPUs (AMD EPYC).", "Our DFT code, r²SCAN+rVV10 single point with band energies (9 atoms, 45 k-points, bands at 9 k-points): 11 s on 4 vCPUs (AMD EPYC).", "Our DFT code, r²SCAN+rVV10+SOC single point with band energies, 2 runs (9 atoms, 36 k-points): 15 s (with a search for the band edges over many further k-points) and 19 s (bands at 8 k-points) on 16 vCPUs (AMD EPYC).", "Together these used 18 vCPU-minutes."]}}